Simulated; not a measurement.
{"formula": "C12H11NO2S", "space_group": "P-1", "property": "electric field gradients and quadrupole couplings", "method": {"name": "r²SCAN+rVV10", "program": "dft", "known_error": "In our tests on 74 crystals, 83 quadrupole couplings of various elements lay typically 10% from the measured ones, and within 25% four times in five, though small ones can be far off."}, "notes": ["The gradients are for atoms at rest. Vzz is the tensor's principal value of largest size. A coupling is the size of eQVzz/h, for the isotope's tabulated quadrupole moment Q (Stone, IAEA, INDC(NDS)-0833, 2021). A site's number counts its element's sites in the structure's order.", "Our tests had no ²H, and no ¹⁴N in a molecule. Where water or a CH₃, NH₃ or NH₄ group turns, a measured coupling is an average, and can be far smaller.", "The remaining notes are on the crystal's structure and ground state.", "In a crystal of molecules, the gap in r²SCAN+rVV10 was typically 35 to 45% narrower than by G₀W₀ in our tests."], "caution": "Some of these results are doubtful; see the notes after them.", "values": {"sites": {"C1": {"Vzz_1e21_V_per_m2": 2.29, "asymmetry": 0.61}, "C2": {"Vzz_1e21_V_per_m2": -1.26, "asymmetry": 0.46}, "C3": {"Vzz_1e21_V_per_m2": 1.59, "asymmetry": 0.82}, "C4": {"Vzz_1e21_V_per_m2": 1.45, "asymmetry": 0.22}, "C5": {"Vzz_1e21_V_per_m2": 4.73, "asymmetry": 0.06}, "C6": {"Vzz_1e21_V_per_m2": 3.46, "asymmetry": 0.07}, "C7": {"Vzz_1e21_V_per_m2": -3.79, "asymmetry": 0.06}, "C8": {"Vzz_1e21_V_per_m2": -1.28, "asymmetry": 0.71}, "C9": {"Vzz_1e21_V_per_m2": 4.72, "asymmetry": 0.05}, "C10": {"Vzz_1e21_V_per_m2": -3.17, "asymmetry": 0.18}, "C11": {"Vzz_1e21_V_per_m2": 2.02, "asymmetry": 0.36}, "C12": {"Vzz_1e21_V_per_m2": -2.81, "asymmetry": 0.45}, "H1": {"Vzz_1e21_V_per_m2": 2.94, "asymmetry": 0.1, "isotope": "2H", "quadrupole_coupling_size_MHz": 0.203, "highest_NQR_line_MHz": 0.158}, "H2": {"Vzz_1e21_V_per_m2": 2.62, "asymmetry": 0.08, "isotope": "2H", "quadrupole_coupling_size_MHz": 0.181, "highest_NQR_line_MHz": 0.139}, "H3": {"Vzz_1e21_V_per_m2": 2.82, "asymmetry": 0.05, "isotope": "2H", "quadrupole_coupling_size_MHz": 0.195, "highest_NQR_line_MHz": 0.149}, "H4": {"Vzz_1e21_V_per_m2": 2.79, "asymmetry": 0.09, "isotope": "2H", "quadrupole_coupling_size_MHz": 0.193, "highest_NQR_line_MHz": 0.149}, "H5": {"Vzz_1e21_V_per_m2": 2.7, "asymmetry": 0.09, "isotope": "2H", "quadrupole_coupling_size_MHz": 0.187, "highest_NQR_line_MHz": 0.144}, "H6": {"Vzz_1e21_V_per_m2": 2.67, "asymmetry": 0.08, "isotope": "2H", "quadrupole_coupling_size_MHz": 0.184, "highest_NQR_line_MHz": 0.142}, "H7": {"Vzz_1e21_V_per_m2": 2.76, "asymmetry": 0.09, "isotope": "2H", "quadrupole_coupling_size_MHz": 0.191, "highest_NQR_line_MHz": 0.147}, "H8": {"Vzz_1e21_V_per_m2": 2.76, "asymmetry": 0.05, "isotope": "2H", "quadrupole_coupling_size_MHz": 0.191, "highest_NQR_line_MHz": 0.145}, "H9": {"Vzz_1e21_V_per_m2": 2.76, "asymmetry": 0.05, "isotope": "2H", "quadrupole_coupling_size_MHz": 0.191, "highest_NQR_line_MHz": 0.145}, "H10": {"Vzz_1e21_V_per_m2": 2.68, "asymmetry": 0.09, "isotope": "2H", "quadrupole_coupling_size_MHz": 0.185, "highest_NQR_line_MHz": 0.143}, "H11": {"Vzz_1e21_V_per_m2": 2.78, "asymmetry": 0.1, "isotope": "2H", "quadrupole_coupling_size_MHz": 0.192, "highest_NQR_line_MHz": 0.149}, "O1": {"Vzz_1e21_V_per_m2": 17.3, "asymmetry": 0.6, "isotope": "17O", "quadrupole_coupling_size_MHz": 10.7, "highest_NQR_line_MHz": 3.02}, "O2": {"Vzz_1e21_V_per_m2": 17.4, "asymmetry": 0.64, "isotope": "17O", "quadrupole_coupling_size_MHz": 10.8, "highest_NQR_line_MHz": 3.02}, "N": {"Vzz_1e21_V_per_m2": -7.61, "asymmetry": 0.27, "Vzz_axis": "towards a neighbouring C", "isotope": "14N", "quadrupole_coupling_size_MHz": 3.76, "highest_NQR_line_MHz": 3.08}, "S": {"Vzz_1e21_V_per_m2": -23.3, "asymmetry": 0.82, "isotope": "33S", "quadrupole_coupling_size_MHz": 39.1, "highest_NQR_line_MHz": 21.6}}}, "structure": {"cell": {"a": 7.693, "b": 7.828, "c": 9.915, "alpha": 99.85, "beta": 96.85, "gamma": 106.06}, "sites": [["C", "2i", 0.0427, 0.3868, 0.3069], ["C", "2i", 0.0613, 0.6718, 0.8045], ["C", "2i", 0.169, 0.4495, 0.4327], ["C", "2i", 0.1864, 0.3282, 0.5192], ["C", "2i", 0.227, 0.0937, 0.6977], ["C", "2i", 0.2668, 0.5945, 1.0171], ["C", "2i", 0.2688, 0.7599, 0.3929], ["C", "2i", 0.2832, 0.6313, 0.4744], ["C", "2i", 0.3408, 0.2083, 0.1492], ["C", "2i", 0.3155, 0.3845, 0.6404], ["C", "2i", 0.4137, 0.6889, 0.5978], ["C", "2i", 0.4322, 0.5668, 0.6796], ["H", "2i", 0.0981, 0.1891, 0.4885], ["H", "2i", 0.0842, 0.089, 0.7017], ["H", "2i", 0.1501, 0.4928, 0.0373], ["H", "2i", 0.2567, 0.2055, 0.052], ["H", "2i", 0.253, 0.1553, 0.2206], ["H", "2i", 0.238, 0.022, 0.5959], ["H", "2i", 0.2772, 0.0316, 0.778], ["H", "2i", 0.3366, 0.5348, 0.9416], ["H", "2i", 0.3623, 0.6606, 0.1141], ["H", "2i", 0.4329, 0.1262, 0.1296], ["H", "2i", 0.4986, 0.1713, 0.3738], ["O", "2i", 0.3431, 0.2778, 0.7283], ["O", "2i", 0.4449, 0.3945, 0.2024], ["N", "2i", 0.2594, 0.8705, 0.3303], ["S", "2i", 0.1937, 0.7746, 0.9581]], "relaxed_in": "r²SCAN+rVV10", "starting_structure": "a measured one from the Crystallography Open Database"}, "ground_state": {"method": "r²SCAN+rVV10", "program": "dft", "energy_above_hull_meV_per_atom": 324, "magnetic_order": "none"}, "notes_on_the_results": {"notes": ["By Löwdin's projections, N's p orbital along the axis of Vzz holds 1.49 electrons, and the two across it 1.13 each on average. These counts move charge from anions to cations, so they compare only between sites with like neighbours, and to about 0.03 electron. In our tests such counts followed large changes of a gradient, but not always those of about 10%.", "Where the asymmetry is near 1, Vzz's sign and axis say little.", "The remaining notes are on the crystal's structure and ground state.", "Its volume ends 7% smaller than in the measured structure from which it began. The calculation leaves out thermal and zero-point expansion."]}, "run_times": {"this_property": ["r²SCAN+rVV10 single point with electric field gradients (54 atoms, 80 k-points): 25 s on 16 vCPUs (AMD EPYC).", "r²SCAN+rVV10 single point (54 atoms, 80 k-points): 30 s on 16 vCPUs (AMD EPYC).", "Together these used 15 vCPU-minutes."]}}